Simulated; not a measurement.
{"formula": "Zr5N6", "space_group": "C2/m", "property": "Bader charges", "method": {"name": "r²SCAN, with Bader's analysis of the density", "program": "our DFT code", "known_error": "In our tests on over 100 crystals, our DFT code's and VASP's mean charges of an element differed by 0.01 e in the median, and by about 0.3 e at most, in perchlorates, where our DFT code's match a calculation with all the electrons."}, "notes": ["A Bader charge is not an oxidation state: in a salt it's usually smaller, and in an alloy it also counts how the atoms share the space.", "Our own script averages the atoms' charges, and gives any maximum of the density on a bond between two like atoms of a non-metal or metalloid to those atoms.", "Electrons between the atoms, as in an electride, count as an atom's unless the density has a maximum there."], "values": {"mean_charges_e": {"Zr": 2.19, "N": -1.83}, "mean_basin_volumes_Å3": {"Zr": 11.1, "N": 14.4}}, "structure": {"cell": {"a": 5.59, "b": 9.662, "c": 5.563, "beta": 109.37}, "sites": [["Zr", "2a", 0, 0, 0], ["Zr", "4g", 0, 0.34, 0], ["Zr", "4h", 0, 0.167, 0.5], ["N", "4i", 0.2356, 0, 0.7567], ["N", "8j", 0.2366, 0.175, 0.2395]], "relaxed_in": "r²SCAN", "starting_structure": "a calculated one from the Alexandria database"}, "ground_state": {"method": "r²SCAN", "program": "our DFT code", "energy_above_hull_meV_per_atom": 28, "magnetic_order": "none"}, "run_times": {"this_property": ["Our DFT code, r²SCAN single point with Bader charges (11 atoms, 600 k-points): 13 s on 16 vCPUs (AMD EPYC)."]}}